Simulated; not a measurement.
{"formula": "CsSr2PuO5", "space_group": "Immm", "property": "effective masses", "method": {"name": "r²SCAN without spin–orbit coupling or phonons, as the bare bands' conductivity masses, averaged over each edge's carriers at 300 K", "program": "The DFT code and BoltzTraP2 26.3.1"}, "notes": ["A carrier's mass is the harmonic mean over directions.", "The distance to the next band is the least at one k-point, among the states within 0.1 eV of the edge.", "The masses are averaged over magnetic domains.", "The moments are held in their order, which a real crystal may have lost at 300 K. Another order, even of nearly the same energy, can halve or double a heavy mass.", "Values are capped at 50 mₑ. A heavier mass is only rough, and the interpolation's noise can make it far too light.", "In reality an actinide's 5f bands are much changed by spin–orbit coupling and by correlation, which are left out, so the figures for any edge that is made of them are only a rough guide.", "The remaining notes are on the crystal's structure and ground state.", "A partly filled 5f shell has several states in r²SCAN, and a calculation can end in one that is up to 0.1 eV per atom above the lowest, with another gap and another ranking of the magnetic orders.", "r²SCAN puts the filled 5f levels of plutonium too high and the empty ones too low, so the real gap may be much wider than r²SCAN's, as it was by 1.5 to 2 eV in our tests of three dioxides.", "With spin–orbit coupling a gap in r²SCAN is usually too narrow, so it needn't be nearer the real one than the gap without.", "r²SCAN can choose the wrong magnetic order, or give one to a crystal that really has none."], "caution": "Some of these results are doubtful; see the notes after them.", "structure": {"cell": {"a": 4.369, "b": 6.469, "c": 11.583}, "sites": [["Cs", "2a", 0, 0, 0], ["Sr", "4j", 0.5, 0, 0.2763], ["Pu", "2c", 0.5, 0.5, 0], ["O", "2d", 0.5, 0, 0.5], ["O", "8l", 0, 0.2152, 0.362]], "relaxed_in": "r²SCAN", "starting_structure": "a calculated one from the Alexandria database"}, "values": {"electron_mass_mₑ": 38, "electron_masses_by_direction_mₑ": {"along c": 19, "along b": "over 50", "along a": "over 50"}, "electron_density_of_states_mass_mₑ": 19, "effective_density_of_conduction_states_at_300_K_per_cm3": 2.1e+21, "distance_to_the_next_conduction_band_of_its_spin_eV": 0.08, "hole_mass_mₑ": 3.8, "hole_masses_by_direction_mₑ": {"along a": 1.6, "along c": 8.2, "along b": 26}, "hole_density_of_states_mass_mₑ": 4.6, "effective_density_of_valence_states_at_300_K_per_cm3": 2.4e+20, "distance_to_the_next_valence_band_of_its_spin_eV": 0.12}, "ground_state": {"method": "r²SCAN", "program": "dft", "energy_above_hull_meV_per_atom": 3, "magnetic_order": "antiferromagnetic", "kind_of_order_is_decided_in_this_method": false}, "notes_on_the_results": {"notes": ["Electrons: 19.2 mₑ along c, 62 along b and 92 along a, with a harmonic mean of 37.9. Their density-of-states mass, with all bands and valleys, is 19.2 mₑ. At the edge's own wavevector, the next band of its spin lies 0.55 eV higher. Among the states within 0.1 eV of the edge, that vertical distance falls to about 0.08 eV.", "The gap of these bands, 1.11 eV, is well under HSE06's, 2.89, so their edges may be other states than the real ones, or have other shapes.", "The magnetic cell is twice as large as the crystal's primitive cell. That folds the bands, so the next band can be the same one, brought from another wavevector.", "The remaining notes are on the crystal's structure and ground state.", "The ground state's moments on plutonium are the spins alone, without the orbital moments that spin–orbit coupling brings. The real moments on plutonium, and their order, may be quite different, or they may vanish.", "The magnetic order is undecided, since the lowest states are too close to rank with confidence.", "In its magnetic order, a distortion strains the crystal by up to 0.7% and shifts atoms by up to 0.05 Å, which is averaged out in the structure that is given."], "on_the_method": {"known_error": "We have no test on magnets or on bands as narrow as its electrons' and holes', whose masses depend strongly on the functional, and whose real carriers often hop as small polarons."}}, "run_times": {"this_property": ["r²SCAN single point with band energies, 4 runs (18 atoms, 135 k-points, spin-polarised): from 59 s (bands at 53 k-points) to 1.7 min (bands at 320 k-points) on 16 vCPUs (Intel Xeon), summing to 5.4 min.", "BoltzTraP2, band interpolation and Boltzmann transport (18 atoms, 12 bands, 292 irreducible k-points): 6 s on 4 vCPUs (Intel Xeon).", "Together these used 87 vCPU-minutes."]}}